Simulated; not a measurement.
{"formula": "Ca2MnAlO5", "space_group": "Ima2", "property": "band gap", "method": {"name": "HSE06, without phonons or spin–orbit coupling", "program": "dft", "known_error": "In our tests on 44 magnetic insulators of 3d metals, HSE06 missed the measured gap, mostly an edge of absorption, by 0.7 eV on average, and was usually too wide."}, "notes": ["HSE06 can hold up moments and open a false gap in a compound that is really a metal, as many with one d electron or a mixed valence are.", "The remaining notes are on the crystal's structure and ground state.", "r²SCAN+U can choose the wrong magnetic order, or give one to a crystal that really has none."], "caution": "The crystal's structure or ground state is in some doubt; see the notes after the results.", "values": {"band_gap_eV": 0.41, "gap_type": "direct", "valence_top_at": "Γ", "conduction_bottom_at": "Γ", "least_direct_gap_eV": 0.41, "sizes_of_the_largest_moments_within_atomic_spheres_μB": {"Mn": 3.31}}, "structure": {"cell": {"a": 14.676, "b": 5.551, "c": 5.285}, "sites": [["Ca", "8c", 0.1108, 0.0294, 0], ["Mn", "4a", 0, 0, 0.4901], ["Al", "4b", 0.25, 0.5736, 0.0308], ["O", "4b", 0.25, 0.6445, 0.3639], ["O", "8c", 0.0135, 0.7464, 0.2417], ["O", "8c", 0.1478, 0.0709, 0.4605]], "relaxed_in": "r²SCAN+U (U = 1.7 eV on Mn)", "starting_structure": "a measured one from the Crystallography Open Database"}, "ground_state": {"method": "r²SCAN+U", "program": "dft", "energy_above_hull_meV_per_atom": 3, "band_gap_eV": 0.0, "magnetic_order": "ferromagnetic", "kind_of_order_is_decided_in_this_method": false}, "notes_on_the_results": {"notes": ["Both edges belong to the majority spin.", "The remaining notes are on the crystal's structure and ground state.", "The crystal comes out as a metal with its U, which suits insulators: a U favours moments, and an order of charges or orbitals that would open a gap can be missed."]}, "run_times": {"this_property": ["HSE06 single point with band energies, 3 runs (18 atoms, 75 k-points, spin-polarised): from 2.9 min (bands at 4 k-points) to 8.5 min (bands at 9 k-points) on 16 vCPUs, summing to 18 min.", "PBEsol+U single point, 2 runs (18 atoms, 15 k-points, spin-polarised): 13 to 14 s each on 4 vCPUs (Intel Xeon).", "PBEsol+U search for the lowest filling of the orbitals (18 atoms, 15 k-points, spin-polarised, light settings): 11 s on 4 vCPUs (Intel Xeon).", "Together these used 4.9 vCPU-hours."]}}